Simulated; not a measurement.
{"formula": "YCrTeO6", "space_group": "P-31c", "property": "Raman spectrum", "method": {"name": "harmonic modes at Γ, from force constants by displacements in r²SCAN+U, and Raman tensors by perturbation theory in PBEsol, with Placzek's formula for a powder's areas at 532 nm and 300 K, off resonance", "program": "The DFT code, with our own scripts for the modes, their symmetries and their areas", "known_error": "In our tests on 11 magnets with a gap, ten of them with a U, half of 62 measured Raman lines were met within 1.2%, and nine in ten within 3.8%."}, "notes": ["Strongest means of largest area. Widths aren't calculated, and a narrow line may stand taller.", "At third order the DFT code takes a magnet only in a GGA without a U, whose gap is usually far too narrow, and the response may then be several times too large. So the lines' areas, the permittivity and any longitudinal frequency are unsettled, and nothing that rests on them counts as a value.", "Only a few kinds of bond are examined in naming a mode's motion, so it may also stretch others.", "The magnetic order has less symmetry than the atoms, and the modes are averaged over its domains, so any splitting that it causes is left out.", "Scattering by magnons is left out.", "The values leave out spin–orbit coupling.", "The remaining notes are on the crystal's structure and ground state.", "In our tests on oxides, the gap in r²SCAN with a U missed measured ones by 0.5 eV on average, and was about as often too wide as too narrow.", "r²SCAN+U can choose the wrong magnetic order, or give one to a crystal that really has none."], "caution": "Some of these results are doubtful; see the notes after them.", "structure": {"cell": {"a": 5.121, "c": 9.728}, "sites": [["Y", "2b", 0, 0, 0], ["Cr", "2c", "1/3", "2/3", 0.25], ["Te", "2d", "2/3", "1/3", 0.25], ["O", "12i", 0.009, 0.3655, 0.6403]], "relaxed_in": "r²SCAN+U (U = 1 eV on Cr)", "starting_structure": "a calculated one from the Materials Project"}, "values": {"lines_allowed_by_symmetry": 11, "strongest_line_cm-1": null, "strongest_line_percent_of_area": null, "strongest_line_efficiency_1e-9_per_cm_per_sr": null, "total_efficiency_1e-9_per_cm_per_sr": null, "lines": [{"frequency_cm-1": 107, "symmetry": "Eg", "area_percent_of_strongest": null, "kinetic_energy_and_motion": "Te 48%, O 32%, Cr 19%"}, {"frequency_cm-1": 264, "symmetry": "Eg", "area_percent_of_strongest": null, "kinetic_energy_and_motion": "O 95%"}, {"frequency_cm-1": 352, "symmetry": "Eg", "area_percent_of_strongest": null, "kinetic_energy_and_motion": "O 79%, Te 21%"}, {"frequency_cm-1": 382, "symmetry": "A1g", "area_percent_of_strongest": null, "kinetic_energy_and_motion": "O 100%"}, {"frequency_cm-1": 384, "symmetry": "Eg", "area_percent_of_strongest": null, "kinetic_energy_and_motion": "Cr 63%, O 19%, Te 19%"}, {"frequency_cm-1": 486, "symmetry": "Eg", "area_percent_of_strongest": null, "kinetic_energy_and_motion": "O 88%; stretches Cr–O"}, {"frequency_cm-1": 510, "symmetry": "Eg", "area_percent_of_strongest": null, "kinetic_energy_and_motion": "O 95%; stretches Cr–O"}, {"frequency_cm-1": 587, "symmetry": "A1g", "area_percent_of_strongest": null, "kinetic_energy_and_motion": "O 100%; stretches Cr–O"}, {"frequency_cm-1": 604, "symmetry": "Eg", "area_percent_of_strongest": null, "kinetic_energy_and_motion": "O 98%; stretches Te–O"}, {"frequency_cm-1": 677, "symmetry": "Eg", "area_percent_of_strongest": null, "kinetic_energy_and_motion": "O 94%; stretches Te–O"}, {"frequency_cm-1": 718, "symmetry": "A1g", "area_percent_of_strongest": null, "kinetic_energy_and_motion": "O 100%; stretches Te–O"}], "optical_modes_by_where_symmetry_allows_them": {"Raman": "3A1g + 8Eg", "infrared": "5A2u + 9Eu", "neither Raman nor infrared": "4A1u + 5A2g"}, "mean_electronic_permittivity_in_PBEsol": null}, "ground_state": {"method": "r²SCAN+U", "program": "dft", "energy_above_hull_meV_per_atom": 0, "magnetic_order": "antiferromagnetic"}, "notes_on_the_results": {"notes": ["By the unsettled areas, the line of largest area, at 587 cm⁻¹ and of symmetry A1g, has an efficiency of 2713 × 10⁻⁹ per cm and steradian, and 50% of the area of all the lines. Together, they have 5372 × 10⁻⁹ per cm and steradian.", "The line at 718 cm⁻¹ is 69% as strong as the strongest, so the calculation's error could make them change places.", "In the vibration at 587 cm⁻¹, with the largest move of an atom taken as 0.1 Å, the first-order changes of length include +0.04 Å for Te–O (1.93 Å long), −0.10 Å for Cr–O (1.99 Å long) and +0.04 Å for Y–O (2.30 Å long).", "With a least direct gap of only 1.77 eV in PBEsol, the Raman strengths are rough, and in our test a gap of 1.2 eV gave ZnO the wrong strongest line. They grow fast as a gap narrows, so any error in the gap shows in them, and a laser of 2.33 eV that is near the real gap, or above it, gives other strengths, by resonance.", "A separate calculation of its harmonic spectrum, by frozen waves, found no imaginary mode at its own wavevectors.", "The remaining notes are on the crystal's structure and ground state.", "Learned potentials relaxed some other structures of this formula and put them higher, and DFT didn't calculate them, so one may still be lower."]}, "run_times": {"this_property": ["r²SCAN+U finite-difference Γ-point phonons with their ground state (36 atoms, 24 k-points, spin-polarised): 26 min on 16 vCPUs (AMD EPYC).", "PBEsol single point (36 atoms, 24 k-points, spin-polarised): 26 s on 4 vCPUs (AMD EPYC).", "PBEsol single point (36 atoms, 90 k-points, spin-polarised): 25 s on 16 vCPUs (AMD EPYC).", "PBEsol DFPT Raman tensors and χ⁽²⁾ with their ground state (36 atoms, 45 k-points, 96-point k-mesh for the field's response in a reduced basis, spin-polarised): 54 min on 32 vCPUs (AMD EPYC).", "PBEsol single point with band energies, 3 runs (36 atoms, 90 k-points, spin-polarised): from 24 s (bands at 15 k-points) to 52 s (bands at 47 k-points) on 16 vCPUs (AMD EPYC), summing to 1.9 min.", "Together these used 36 vCPU-hours."]}}